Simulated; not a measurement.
{"formula": "Cu3ZnF7", "space_group": "R3m", "property": "magnetic ground state among collinear orders", "method": {"name": "r²SCAN", "program": "dft", "known_error": "On oxides and halides that come out as metals without a U in our tests, it told rightly whether a magnet has a net moment or is an antiferromagnet in 25 of 44, and gave moments to 32 of 38 that have no magnetic order. Its competing phases and elements may have used any of our builds. Put on one zero, their energies agreed within 0.13 meV per atom in nine of ten, but about one magnetic run in fifty ended in another state."}, "notes": ["The moments are spins alone, and a site's is that within a sphere whose radius is about 0.4 of its atom's shortest bond.", "A label such as F1 counts that element's sites, in the structure's order.", "Without a U, r²SCAN can turn an insulating oxide or halide with moments into a metal.", "r²SCAN can give a metal moments that are too large, or that the real one lacks, and can choose the wrong order."], "caution": "Some of these results are doubtful; see the notes after them.", "values": {"magnetic_order": "ferromagnetic", "kind_of_order_is_decided_in_this_method": true, "net_moment_μB_per_formula_unit": 2.0, "magnetisation_T": 0.15, "site_moments_μB": {"Cu": 0.55, "F1": 0.07, "F2": 0.04, "F3": 0.04}, "spin_polarisation_at_fermi_level_percent": -100, "whole_band_gap_of_the_insulating_spin_eV": 2.39, "list_of_orders": [{"order": "parallel spins", "energy_meV_per_magnetic_atom": 0}, {"order": "spins opposed in none of the Cu–Cu pairs at 3.23 Å, 1/3 at 3.61 Å and 2/3 at 5.38 Å", "energy_meV_per_magnetic_atom": 4.5}, {"order": "spins opposed in none of the Cu–Cu pairs at 3.23 Å, all at 3.61 Å and none at 5.38 Å", "energy_meV_per_magnetic_atom": 10.0}, {"order": "spins opposed in 1/3 of the Cu–Cu pairs at 3.23 Å, 1/3 at 3.61 Å and 2/3 at 5.38 Å", "energy_meV_per_magnetic_atom": 14.7}]}, "structure": {"cell": {"a": 8.614, "c": 7.14}, "sites": [["Cu", "9b", 0.1251, 0.8749, 0], ["Zn", "3a", 0, 0, 0.5758], ["F", "3a", 0, 0, 0.8604], ["F", "9b", 0.2101, 0.7899, 0.2014], ["F", "9b", 0.2074, 0.7926, 0.7873]], "relaxed_in": "r²SCAN", "starting_structure": "a calculated one from the Alexandria database"}, "ground_state": {"method": "r²SCAN", "program": "dft", "energy_above_hull_meV_per_atom": 159}, "notes_on_the_results": {"notes": ["By their coarse meshes of k-points, the list's energies can be several meV off.", "The polarisation is averaged over about 0.1 eV, and is negative since it favours the minority spin.", "This is the lowest state found from ten collinear starts. The list's distances and energies, per Cu, are from rougher runs with fewer k-points, on the structure relaxed from parallel spins. With the full k-points, and relaxed only where that promised a gain, the best other state lies 4.5 meV per Cu higher. The list leaves out further states, from +23 up.", "It is a half-metal, with its gap in the majority spin."]}}